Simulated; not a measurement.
{"formula": "Tl4Ta2S11", "space_group": "P-1", "property": "refractive index and optical absorption", "method": {"name": "r²SCAN+rVV10 by independent particles, moved to HSE06's gap, without excitons, local fields, phonons or spin–orbit coupling", "program": "dft", "known_error": "In our tests on 54 crystals with direct gaps over 1.2 eV, it missed the refractive index measured below the gap by 3% on average, while Abbe numbers were about a quarter too high, and absorption near the edge was often only half the measured."}, "notes": ["If p, d or f levels of Tl form a band edge, spin–orbit coupling mixes them, which can brighten a weak or forbidden transition, though not one that parity forbids.", "The onsets share the error of HSE06's gap. In our tests on 150 semiconductors to which it gave 1 to 4 eV, HSE06 missed the measured gap by 0.3 eV on average, and was up to about 1 eV too narrow in ionic ones.", "Coordinates of k are in the reciprocal axes of the conventional cell.", "The remaining notes are on the crystal's structure and ground state.", "The gap in r²SCAN+rVV10 is typically 20 to 30% too narrow, by our tests."], "structure": {"cell": {"a": 7.716, "b": 8.872, "c": 13.251, "alpha": 73.02, "beta": 88.76, "gamma": 85.9}, "sites": [["Tl", "2i", 0.0035, 0.278, 0.3834], ["Tl", "2i", 0.2494, 0.5902, 0.9169], ["Tl", "2i", 0.2819, 0.0278, 0.9316], ["Tl", "2i", 0.4347, 0.2391, 0.522], ["Ta", "2i", 0.1644, 0.8887, 0.3105], ["Ta", "2i", 0.3824, 0.631, 0.198], ["S", "2i", 0.0295, 0.3208, 0.616], ["S", "2i", 0.0966, 0.9337, 0.7484], ["S", "2i", 0.1028, 0.5589, 0.1532], ["S", "2i", 0.1081, 0.8003, 0.1318], ["S", "2i", 0.1322, 0.1381, 0.1693], ["S", "2i", 0.2296, 0.9593, 0.4571], ["S", "2i", 0.2307, 0.5989, 0.3903], ["S", "2i", 0.3826, 0.5156, 0.685], ["S", "2i", 0.4583, 0.3467, 0.257], ["S", "2i", 0.4666, 0.8675, 0.2465], ["S", "2i", 0.4813, 0.2994, 0.9636]], "relaxed_in": "r²SCAN+rVV10", "starting_structure": "a measured one from the Crystallography Open Database"}, "values": {"refractive_index_at_long_wavelengths": 2.69, "electronic_permittivity": 7.24, "refractive_index_at_589_nm": 3.06, "refractive_index_at_589_nm_by_polarisation": {"at 39° from c": 3.01, "at 42° from b": 3.08, "at 28° from a": 3.1}, "birefringence_at_long_wavelengths": 0.044, "birefringence_at_589_nm": 0.093, "abbe_number": null, "onset_of_direct_absorption_at_1_per_μm_eV": 2.21, "onset_above_band_gap_eV": 0.07, "onset_of_direct_absorption_at_10_per_μm_eV": 2.62, "direct_absorption_at_589_nm_per_μm": 0, "efficiency_of_an_ideal_solar_cell_0.5_μm_thick_by_direct_absorption_percent": 17.5}, "ground_state": {"method": "r²SCAN+rVV10", "program": "dft", "energy_above_hull_meV_per_atom": 0, "magnetic_order": "none"}, "notes_on_the_results": {"notes": ["Every transition is moved up by 0.55 eV, which makes the least direct gap 2.19 eV, as in HSE06. The band gap in HSE06 is 2.14 eV, and without phonons nothing is absorbed between the two.", "The transition across r²SCAN+rVV10's least direct gap, at a point near k = (0.15, −0.17, 0.03), is weak: its Kane energy 2|p|²/m is 0.10 eV, as a mean over polarisations. The first transition at that point whose mean Kane energy is 1 eV or more lies 1.63 eV higher.", "The polarisations' onsets lie close together: their spread, from where one reaches 1 per μm to where all do, is 0.08 eV.", "Up to 9 eV, the mean ε₂, smoothed by 0.1 eV, has a peak of 9.5 at 5.9 eV.", "The mean index rises by 0.3896 from 656 to 486 nm, for an Abbe number of 5.3, which doesn't count, since the crystal absorbs at or near those wavelengths.", "Sunlight (AM1.5G) offers 11.7 mA/cm² above the band gap of 2.14 eV, of which a film 500 nm thick on a mirror, with no reflection at its front, absorbs 10.3 by direct transitions. With only the radiative loss of a perfect absorber with that gap, a film's efficiency would be 17.5%.", "Spin–orbit coupling, which is left out, narrows the band gap by 0.05 eV, but hardly changes the least direct one."]}, "run_times": {"this_property": ["HSE06 single point with band energies (34 atoms, 8 k-points, bands at 8 k-points): 45 s on 32 vCPUs (AMD EPYC).", "r²SCAN+rVV10 single point with independent-particle optics, 2 runs (34 atoms, 24 k-points): 39 s (1 k-point for the optics, 79 empty bands) and 24 min (176 empty bands, k·p interpolation between the k-points) on 16 vCPUs.", "Together these used 6.9 vCPU-hours."]}}